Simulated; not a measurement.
{"material": "amorphous SiO₂/largely crystalline HfO₂ with an oxide layer of 75% Ta and 25% Ga", "family": "dipole layers between amorphous silica and largely crystalline hafnia", "design": {"dopant": "Ga", "codopant": "Ta", "share": 75}, "added_cations_1e14_per_cm2": {"Ga": 1.81, "Ta": 5.44}, "method": "Learned potentials made this structure. NEP89 quenched the two films, and PET-MAD relaxed them, and then, with every mass set to 25 u, melted the middle of the stack at 5000 K, held it at 3200 K for 4.5 ps, cooled it to 1400 K in 9 ps and then to 100 K, and relaxed it. r²SCAN at 500 eV (PAW, Γ point, dipole correction) then relaxed it for up to 12 steps, towards 0.12 eV/Å. Atoms tagged 0 stayed where the potentials put them, and those tagged 2 moved as one body. The undoped stacks' and crystalline oxides' values were calculated beforehand in the DFT code, with the same PAW files. A threshold shift is the vacuum step of a blank, which is the same stack with a layer of HfO₂, less this stack's.", "check_against_measurements": "This method missed its check: for six elements, differences between mean shifts were 0.32 V off, where 0.25 was allowed and predicting no change gives 0.44. That supports a large change's direction, and not its size. The other quantities are unchecked. No measured shift was compared for Ga.", "limits": "There is no silicon channel, gate metal or fixed charge, and the layer was put at the interface by hand. The potentials have no explicit long-range electrostatics. PET-MAD's energies favour large dipoles more than r²SCAN's do, so it probably exaggerates differences between layers. The slab's free faces can set its gap. The melt's height is fixed by an assumed volume for each oxide, which the added thickness mostly repeats.", "note": "This is one small glass. Its step scatters from glass to glass by 0.6 to 1.2 V, depending on the layer, so only the mean of many is a prediction. A state's shares are as the DFT code divides it among the atoms, and another division would give other shares.", "zero_of_the_shifts": "The blank only adds HfO₂ to HfO₂, which should shift nothing, yet its vacuum step lies 0.26 ± 0.05 V from that of the stack with no layer, for an unknown cause. So the zero of these shifts is unsure by about that much, and those from the blank were mostly more negative than the measured ones. This layer's mean shift is negative from the blank and positive from the stack with no layer, so the calculation doesn't show which way it moves a threshold.", "threshold_shift_of_all_cells_V": {"mean": -0.124, "standard_error": 0.075, "cells": 127, "mean_from_the_stack_with_no_layer": 0.145}, "r2SCAN": {"vacuum_step_hafnia_less_silica_eV": -2.113, "slab_gap_eV": 3.928, "highest_filled_state_shares": {"O": 0.95, "Si": 0.03, "Hf": 0.0, "Ta": 0.0, "Ga": 0.01}, "lowest_empty_state_shares": {"O": 0.38, "Si": 0.0, "Hf": 0.14, "Ta": 0.48, "Ga": 0.0}, "threshold_shift_V": 0.487, "largest_force_left_eV_per_angstrom": 0.102, "dopants": {"Ga": {"effective_coordination_number": 3.93, "oxygen_bond_angstrom": 1.841, "share_of_its_oxygens_on_Si": 0.5, "share_of_its_oxygens_on_Hf": 0.38}, "Ta": {"effective_coordination_number": 4.49, "oxygen_bond_angstrom": 1.906, "share_of_its_oxygens_on_Si": 0.32, "share_of_its_oxygens_on_Hf": 0.36}}, "Si_O_Si_bridges": 41, "oxygens_on_one_Si": 14, "O_O_bonds": 0}, "structure_from_the_learned_potentials": {"cell_angstrom": [10.5, 10.5, 30.0], "elements": "O Si O O O O O O O O O O O Si Si Si O O Si Si O O O O Si Si O Si Si O Si O Si O O O O Si O Si Si O O O Si O O O O O Si O O O O O O O Si O Si O Si O O Si Si Si Si O O O O Hf O O O Hf O O O Hf O O Hf O O Hf Hf O O Hf O O O O Hf O O O O Hf Hf O Hf O Hf Hf O Hf O O O Hf O O Hf O O Hf O O O Hf Hf O Hf O O O O Hf Hf O O Hf O O O O O Hf O O O Ta O O O Ta Ta O O O O O O Ga O Ta Ga Ta O O O Ta O O O O", "tags": "10011000111011110011001000001110011011000111110101101001111000011100110012112122211122112221111112212122222121121222112122112111221221122111222111111111111111111111111111", "positions_angstrom": [[8.275, 8.812, 15.085], [8.002, 7.991, 6.306], [7.133, 3.147, 7.677], [7.767, 6.649, 9.718], [2.489, 5.787, 11.072], [8.863, 3.274, 5.77], [6.727, 7.056, 5.92], [1.797, 2.548, 8.756], [10.416, 6.132, 11.475], [5.053, 9.547, 17.62], [5.892, 2.945, 12.394], [3.029, 1.208, 6.842], [9.332, 0.237, 13.241], [1.89, 2.91, 13.338], [1.703, 0.918, 11.302], [6.25, 0.084, 17.307], [7.755, 9.486, 5.645], [6.931, 1.698, 5.421], [5.924, 4.564, 12.377], [5.571, 9.962, 12.457], [6.109, 5.636, 8.053], [7.339, 0.576, 7.781], [0.442, 3.94, 10.375], [2.779, 5.827, 8.658], [5.842, 5.8, 6.466], [6.678, 1.872, 8.548], [9.803, 2.257, 8.225], [6.895, 0.259, 6.222], [3.672, 9.546, 9.932], [8.323, 7.216, 12.586], [1.089, 5.032, 11.42], [10.271, 7.116, 8.438], [10.006, 3.238, 6.907], [2.797, 8.185, 10.004], [2.687, 0.272, 10.228], [5.298, 10.439, 6.224], [8.502, 2.613, 12.069], [7.076, 2.023, 11.685], [10.113, 4.796, 7.353], [2.876, 5.554, 7.058], [8.895, 7.682, 9.096], [7.006, 2.058, 10.072], [5.887, 0.795, 15.885], [4.838, 9.571, 11.059], [9.685, 7.52, 11.779], [4.552, 0.252, 13.491], [8.03, 8.326, 7.891], [6.283, 4.906, 10.833], [1.516, 6.285, 6.473], [2.836, 7.598, 17.383], [0.152, 9.864, 13.332], [4.183, 9.732, 8.39], [6.907, 5.144, 13.538], [0.881, 2.665, 6.258], [4.234, 6.1, 6.335], [9.394, 8.421, 10.438], [6.752, 0.508, 12.139], [0.456, 9.612, 14.902], [3.268, 6.642, 9.953], [3.01, 3.944, 6.865], [10.464, 6.344, 7.014], [6.355, 4.455, 5.65], [4.367, 0.51, 7.428], [2.353, 2.267, 11.909], [0.316, 1.31, 10.532], [6.283, 6.007, 9.63], [2.219, 2.569, 7.176], [7.271, 3.165, 6.065], [0.363, 2.559, 9.502], [4.894, 6.787, 10.001], [9.401, 7.14, 6.008], [5.075, 1.674, 8.33], [7.719, 10.043, 20.372], [9.153, 10.05, 24.152], [1.454, 10.461, 12.566], [0.442, 7.298, 20.982], [5.653, 8.586, 22.758], [9.327, 5.952, 20.502], [2.153, 0.809, 22.572], [2.154, 3.334, 22.76], [7.404, 0.843, 24.527], [7.262, 8.388, 19.329], [3.916, 4.545, 20.878], [7.869, 3.985, 17.236], [7.402, 7.468, 23.048], [3.902, 6.094, 24.519], [4.508, 5.248, 12.948], [2.191, 5.464, 20.496], [2.154, 10.051, 24.153], [3.904, 8.902, 24.579], [9.151, 0.804, 22.568], [5.746, 0.657, 20.476], [7.321, 2.068, 20.872], [7.601, 4.772, 20.15], [8.424, 3.068, 14.754], [5.734, 6.978, 18.843], [7.348, 3.19, 18.944], [3.904, 0.844, 24.523], [2.154, 8.584, 22.761], [5.366, 9.292, 20.13], [5.654, 6.06, 22.566], [0.572, 8.386, 19.162], [3.903, 2.219, 23.052], [9.153, 3.329, 22.763], [5.653, 4.803, 24.148], [7.4, 3.654, 24.578], [3.902, 7.47, 23.05], [0.038, 2.235, 17.466], [7.402, 8.902, 24.575], [4.067, 8.296, 18.856], [9.163, 2.215, 18.926], [0.405, 3.651, 24.578], [5.484, 4.094, 18.752], [5.654, 10.052, 24.152], [9.155, 8.581, 22.76], [0.401, 6.092, 24.528], [9.187, 0.93, 20.525], [0.053, 10.076, 20.082], [9.157, 6.053, 22.567], [1.974, 0.768, 20.252], [2.148, 6.058, 22.569], [3.904, 3.653, 24.578], [8.314, 6.146, 15.371], [1.889, 8.54, 15.813], [0.403, 7.464, 23.053], [1.539, 1.528, 18.484], [5.524, 5.665, 20.438], [9.087, 7.515, 19.093], [0.404, 8.9, 24.579], [7.403, 6.095, 24.519], [2.975, 10.329, 15.744], [2.153, 4.802, 24.151], [7.402, 2.216, 23.053], [3.153, 5.142, 15.964], [3.887, 1.427, 20.678], [0.404, 2.216, 23.052], [5.653, 3.336, 22.757], [3.918, 2.29, 16.87], [3.762, 7.043, 20.588], [2.886, 4.723, 18.414], [5.656, 0.81, 22.571], [9.153, 4.801, 24.152], [0.401, 0.841, 24.523], [0.451, 1.911, 21.012], [0.484, 4.1, 16.881], [4.231, 6.097, 14.615], [0.607, 2.286, 14.059], [0.331, 4.675, 20.592], [0.285, 8.98, 17.284], [4.1, 1.086, 15.113], [7.507, 4.484, 15.408], [1.034, 6.367, 18.757], [3.078, 7.499, 14.44], [7.331, 7.176, 20.972], [2.429, 9.353, 19.553], [6.143, 8.65, 13.192], [3.167, 2.605, 14.342], [9.376, 2.034, 13.549], [1.461, 4.432, 12.904], [7.395, 7.516, 14.184], [9.374, 9.714, 16.254], [1.512, 5.626, 17.069], [6.284, 1.292, 18.502], [0.846, 6.758, 15.807], [7.632, 9.7, 17.536], [4.283, 3.992, 17.286], [5.529, 4.444, 15.828], [5.705, 7.028, 15.171], [0.116, 8.367, 12.744], [9.604, 1.0, 16.369]]}, "structure_after_r2SCAN": {"cell_angstrom": [10.5, 10.5, 30.0], "elements": "O Si O O O O O O O O O O O Si Si Si O O Si Si O O O O Si Si O Si Si O Si O Si O O O O Si O Si Si O O O Si O O O O O Si O O O O O O O Si O Si O Si O O Si Si Si Si O O O O Hf O O O Hf O O O Hf O O Hf O O Hf Hf O O Hf O O O O Hf O O O O Hf Hf O Hf O Hf Hf O Hf O O O Hf O O Hf O O Hf O O O Hf Hf O Hf O O O O Hf Hf O O Hf O O O O O Hf O O O Ta O O O Ta Ta O O O O O O Ga O Ta Ga Ta O O O Ta O O O O", "tags": "10011000111011110011001000001110011011000111110101101001111000011100110012112122211122112221111112212122222121121222112122112111221221122111222111111111111111111111111111", "positions_angstrom": [[8.184, 8.706, 15.083], [8.002, 7.991, 6.306], [7.133, 3.147, 7.677], [7.763, 6.643, 9.716], [2.474, 5.762, 11.074], [8.863, 3.274, 5.77], [6.727, 7.056, 5.92], [1.797, 2.548, 8.756], [10.403, 6.092, 11.478], [4.831, 9.39, 17.658], [5.883, 2.887, 12.364], [3.029, 1.208, 6.842], [9.274, 0.202, 13.267], [1.836, 2.859, 13.328], [1.664, 0.871, 11.281], [6.03, -0.074, 17.33], [7.755, 9.486, 5.645], [6.931, 1.698, 5.421], [5.903, 4.502, 12.347], [5.577, 9.915, 12.411], [6.109, 5.636, 8.053], [7.339, 0.576, 7.781], [0.431, 3.902, 10.391], [2.779, 5.827, 8.658], [5.842, 5.8, 6.466], [6.678, 1.872, 8.548], [9.803, 2.257, 8.225], [6.895, 0.259, 6.222], [3.67, 9.522, 9.919], [8.299, 7.112, 12.608], [1.08, 4.999, 11.423], [10.271, 7.116, 8.438], [10.006, 3.238, 6.907], [2.796, 8.162, 10.008], [2.688, 0.242, 10.24], [5.298, 10.439, 6.224], [8.492, 2.575, 12.091], [7.081, 1.975, 11.674], [10.113, 4.796, 7.353], [2.876, 5.554, 7.058], [8.895, 7.682, 9.096], [7.024, 2.041, 10.068], [5.748, 0.639, 15.895], [4.862, 9.526, 11.011], [9.649, 7.463, 11.794], [4.533, 0.185, 13.42], [8.03, 8.326, 7.891], [6.302, 4.876, 10.825], [1.516, 6.285, 6.473], [2.788, 7.428, 17.191], [0.094, 9.832, 13.317], [4.183, 9.732, 8.39], [6.85, 5.089, 13.541], [0.881, 2.665, 6.258], [4.234, 6.1, 6.335], [9.373, 8.391, 10.467], [6.765, 0.455, 12.116], [0.404, 9.587, 14.894], [3.263, 6.618, 9.962], [3.01, 3.944, 6.865], [10.464, 6.344, 7.014], [6.355, 4.455, 5.65], [4.367, 0.51, 7.428], [2.289, 2.22, 11.9], [0.296, 1.261, 10.488], [6.285, 5.988, 9.628], [2.219, 2.569, 7.176], [7.271, 3.165, 6.065], [0.359, 2.539, 9.494], [4.89, 6.748, 10.026], [9.401, 7.14, 6.008], [5.075, 1.674, 8.33], [7.372, 9.861, 20.379], [8.803, 9.846, 24.133], [1.39, 10.412, 12.539], [0.085, 7.111, 20.956], [5.303, 8.382, 22.739], [8.942, 5.792, 20.487], [1.803, 0.605, 22.553], [1.804, 3.13, 22.741], [7.053, 0.639, 24.508], [6.924, 8.238, 19.279], [3.575, 4.394, 20.821], [7.634, 3.837, 17.272], [7.052, 7.263, 23.029], [3.551, 5.89, 24.5], [4.458, 5.13, 12.889], [1.861, 5.341, 20.447], [1.803, 9.847, 24.134], [3.554, 8.698, 24.56], [8.801, 0.599, 22.55], [5.4, 0.478, 20.462], [6.98, 1.893, 20.868], [7.25, 4.584, 20.186], [8.327, 3.012, 14.793], [5.413, 6.815, 18.826], [7.032, 3.019, 18.95], [3.553, 0.64, 24.504], [1.803, 8.38, 22.742], [5.026, 9.115, 20.144], [5.304, 5.856, 22.548], [0.196, 8.234, 19.138], [3.553, 2.015, 23.034], [8.803, 3.125, 22.744], [5.303, 4.599, 24.13], [7.05, 3.449, 24.559], [3.551, 7.266, 23.031], [-0.267, 2.205, 17.495], [7.052, 8.697, 24.556], [3.747, 8.143, 18.843], [8.839, 2.047, 18.926], [0.054, 3.446, 24.559], [5.201, 3.952, 18.724], [5.304, 9.848, 24.133], [8.804, 8.376, 22.741], [0.05, 5.888, 24.509], [8.842, 0.753, 20.51], [-0.276, 9.928, 20.053], [8.806, 5.849, 22.548], [1.631, 0.606, 20.215], [1.797, 5.854, 22.55], [3.554, 3.449, 24.559], [8.121, 6.071, 15.481], [1.812, 8.36, 15.688], [0.052, 7.26, 23.034], [1.222, 1.46, 18.489], [5.194, 5.495, 20.405], [8.766, 7.314, 19.055], [0.054, 8.696, 24.561], [7.052, 5.89, 24.5], [2.92, 10.142, 15.632], [1.802, 4.598, 24.132], [7.052, 2.012, 23.034], [2.953, 4.991, 15.876], [3.541, 1.252, 20.68], [0.053, 2.011, 23.033], [5.303, 3.132, 22.739], [3.758, 2.122, 16.824], [3.44, 6.891, 20.582], [2.647, 4.535, 18.322], [5.306, 0.606, 22.552], [8.803, 4.597, 24.133], [0.051, 0.637, 24.505], [0.104, 1.736, 21.002], [0.224, 4.066, 16.9], [4.115, 5.947, 14.554], [0.548, 2.265, 14.066], [-0.023, 4.555, 20.371], [0.124, 8.798, 17.242], [4.006, 0.952, 15.056], [7.357, 4.4, 15.445], [1.021, 6.377, 18.715], [2.932, 7.323, 14.303], [7.001, 7.015, 20.947], [2.094, 9.196, 19.485], [6.124, 8.586, 13.14], [3.113, 2.517, 14.31], [9.314, 1.999, 13.595], [1.456, 4.395, 12.906], [7.302, 7.42, 14.165], [9.36, 9.626, 16.142], [1.351, 5.53, 17.011], [5.99, 1.144, 18.513], [0.69, 6.642, 15.721], [7.396, 9.555, 17.59], [4.056, 3.846, 17.212], [5.35, 4.366, 15.783], [5.553, 6.947, 15.082], [0.055, 8.317, 12.779], [9.434, 0.909, 16.366]]}, "run_times": ["melt and quench of 2 cells with the learned potential PET-MAD, 64 runs (170 atoms): 2,412 to 5,219 s each on 4 vCPUs (AMD EPYC, Intel Xeon).", "r²SCAN relaxation, 128 runs (170 atoms): 120 to 754 s each on 16 vCPUs (AMD EPYC, Intel Xeon).", "HSE06 single point, 4 runs (170 atoms): 473 to 785 s each on 16 vCPUs (AMD EPYC, Intel Xeon)."]}